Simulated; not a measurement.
{"title": "The residual resistivity of W (bcc) with P on sites of W, 3.0 for each 100 of all its sites", "composition, at.%": {"W": 97.0, "P": 3.0}, "the perfect crystal": "W (bcc), Im-3m (229)", "series": ["The residual resistivity of W (bcc) with P on sites of W", "The residual resistivity of W (bcc) with defects, about 3 for each 100 of all the crystal's sites", "The residual resistivity of metals with P on sites of the host, about 3 for each 100 of all the crystal's sites"], "method": "The Kubo–Greenwood formula, summed by our own script on the levels and velocities of plane-wave PAW DFT in VASP 6.6.1, in r²SCAN, PBEsol and LDA, all on structures that PBEsol relaxed at 400 eV on 2×2×2 k-points. Each method has one self-consistent run on each cell, on 8 other inequivalent k-points, at 400 eV, with a Gaussian smearing of 0.1 eV and the PBE PAW datasets P and W. The runs have no spin, and no moments were tried. A periodic cell conducts perfectly by itself, so each one's conductivity, as a mean over directions, was summed with an added scattering rate η of 0.1 to 0.5 eV (a Lorentzian's half width), and fitted to 1/(ρ + aη) + cη. The result is the cells' mean ρ, and the extrapolation is our own. The atoms are at rest, so it leaves out phonons, as well as grain boundaries, surfaces, spin–orbit coupling and localisation beyond the cell.", "structures found by": "Three supercells of different shapes each had 200 W sites. In each, 6 random W atoms were replaced by P. Each cell was shaken and relaxed on the learned potential PET-MAD, and PBEsol then relaxed its atoms and its cell. The disorder is frozen in, and wasn't annealed. We didn't calculate whether the crystal would hold so much, or would hold it in this form, so a real film may instead have other defects, clusters or a second phase.", "our tests": "We compared about 680 of our results with about 3 defects for each 100 sites, in PBEsol, with the dilute limit by another method and program, which they needn't match exactly. In hosts with ample carriers, about 530 defects with no spin gave a median of 0.99 times that limit, with four fifths between 0.78 and 1.22 times, and all between 0.3 and 2.5. Another 70 weak scatterers, whose limit is under 5 µΩ·cm, gave 0.8 to 2.3 times, and 34 that were run with spin 0.2 to 1.9. In semimetals and other hosts with few carriers, 46 gave 0.1 to 3.3 times. That leaves out the cases that we call unresolved and ten whose guests lay in another place, and no larger amount was compared. The functionals share these errors, so their spread is no bound on them.", "lab check": "This method narrowly passed its lab check on crystals. r²SCAN (or PBEsol, for three with moments) was off by a factor of 1.32 on average, where our limit for passing is 1.35, against the measured residual resistivities of 21 crystals with 2 to 26% of vacancies or solutes. It gave 0.6 to 1.3 times the measured value, but 3.5 times for one nitride whose perfect crystal is unstable. It put in the right order all ten pairs that differ only in amount, and whose measured values differ by over 20%. None had interstitials or exchanged atoms, and none was of NiAl, TiN, Ru, Mo, Rh or Ir.", "doubts": ["Spin–orbit coupling, which these values lack, raised the resistivity of a lone defect of their sort by 45% in our other runs."], "results": {"r²SCAN": {"the residual resistivity, in µΩ·cm": 31.9, "the same from each cell alone, µΩ·cm": [36.0, 27.5, 32.3], "the same from η of 0.2 to 0.6 eV, µΩ·cm": 34.8, "the same for the perfect crystal, which should give zero, µΩ·cm": 0.1, "states at the Fermi level, per eV and atom": 0.4, "the perfect crystal's states there": 0.4}, "PBEsol": {"the residual resistivity, in µΩ·cm": 29.7, "the same from each cell alone, µΩ·cm": [32.7, 28.4, 28.0], "the same from η of 0.2 to 0.6 eV, µΩ·cm": 32.5, "the same for the perfect crystal, which should give zero, µΩ·cm": 0.1, "states at the Fermi level, per eV and atom": 0.46, "the perfect crystal's states there": 0.44}, "LDA": {"the residual resistivity, in µΩ·cm": 28.6, "the same from each cell alone, µΩ·cm": [31.4, 27.5, 27.0], "the same from η of 0.2 to 0.6 eV, µΩ·cm": 31.3, "the same for the perfect crystal, which should give zero, µΩ·cm": 0.1, "states at the Fermi level, per eV and atom": 0.47, "the perfect crystal's states there": 0.45}}, "the methods' range, as % of their mean": 11, "the resistivity over the number of defects for each 100 of all the sites, µΩ·cm": {"r²SCAN": 11, "PBEsol": 9.9, "LDA": 9.5}, "each element's rough share of the states at the Fermi level within the atoms' spheres, in r²SCAN, %": {"W": 99, "P": 1}, "the relaxed cells, in PBEsol": {"density, g/cm³": 19.3, "the perfect crystal's density, g/cm³": 19.7, "swelling over the perfect crystal with as many sites, % by volume (unsure by 0.5 points or more)": -0.7, "the largest principal strain of any cell against the perfect crystal, at equal volumes, % (unsure by up to 2 points)": 0.1, "rms move of the atoms from their sites, Å": 0.02, "shortest and typical distance from an atom of the first element to the nearest of the second, Å": {"P–P": [3.11, 5.29], "P–W": [2.51, 2.67], "W–W": [2.69, 2.71]}}, "the first cell": {"vectors, Å": [[-3.131, -6.27, -12.546], [3.126, -12.548, 6.278], [-14.121, -1.577, 4.717]], "atoms, Å": [["P", -7.86, -10.99, -4.7], ["P", -9.41, -15.68, 0.0], ["P", -4.72, -11.0, 1.57], ["P", -12.54, -6.27, 3.16], ["P", -9.54, -3.29, 3.25], ["P", -7.74, -1.46, 1.49], ["W", -9.39, -18.82, -3.14], ["W", -7.84, -17.23, -4.7], ["W", -6.27, -15.68, -6.27], ["W", -6.3, -18.82, -3.14], ["W", -4.71, -17.25, -4.69], ["W", -3.14, -15.68, -6.27], ["W", -1.57, -14.12, -7.84], ["W", -1.57, -17.26, -4.7], ["W", -14.12, -14.13, -4.69], ["W", -12.56, -12.55, -6.27], ["W", -14.11, -17.26, -1.56], ["W", -12.54, -15.69, -3.12], ["W", -10.98, -14.11, -4.7], ["W", -9.41, -12.54, -6.26], ["W", -7.85, -10.97, -7.85], ["W", -6.28, -9.41, -9.41], ["W", -4.7, -7.85, -10.98], ["W", -12.54, -18.84, 0.01], ["W", -10.96, -17.26, -1.56], ["W", -9.42, -15.69, -3.13], ["W", -7.85, -14.13, -4.69], ["W", -6.29, -12.54, -6.25], ["W", -4.72, -10.98, -7.83], ["W", -3.14, -9.41, -9.4], ["W", -7.86, -17.25, -1.55], ["W", -6.28, -15.68, -3.12], ["W", -4.72, -14.11, -4.7], ["W", -3.13, -12.55, -6.27], ["W", -1.57, -10.98, -7.85], ["W", -4.72, -17.26, -1.57], ["W", -3.15, -15.68, -3.13], ["W", -1.56, -14.12, -4.7], ["W", 0.0, -15.68, -3.13], ["W", -15.68, -9.43, -6.27], ["W", -14.1, -7.87, -7.85], ["W", -14.12, -10.99, -4.69], ["W", -12.56, -9.41, -6.26], ["W", -10.99, -7.88, -7.83], ["W", -14.12, -14.12, -1.55], ["W", -12.55, -12.56, -3.12], ["W", -10.99, -10.99, -4.69], ["W", -9.41, -9.42, -6.26], ["W", -7.85, -7.84, -7.84], ["W", -6.27, -6.27, -9.4], ["W", -12.55, -15.7, 0.02], ["W", -10.96, -14.13, -1.56], ["W", -9.41, -12.55, -3.13], ["W", -6.29, -9.42, -6.26], ["W", -4.71, -7.85, -7.83], ["W", -3.13, -6.27, -9.41], ["W", -10.97, -17.26, 1.57], ["W", -7.85, -14.11, -1.55], ["W", -6.29, -12.55, -3.13], ["W", -4.71, -10.98, -4.69], ["W", -3.14, -9.41, -6.27], ["W", -1.57, -7.84, -7.84], ["W", -7.86, -17.25, 1.57], ["W", -6.28, -15.69, 0.01], ["W", -4.72, -14.11, -1.56], ["W", -3.14, -12.55, -3.13], ["W", -1.58, -10.97, -4.7], ["W", -3.15, -15.69, 0.01], ["W", -1.58, -14.11, -1.56], ["W", -0.01, -12.54, -3.13], ["W", 0.0, -15.68, 0.01], ["W", -14.12, -7.85, -4.69], ["W", -12.54, -6.3, -6.27], ["W", -14.12, -10.99, -1.56], ["W", -12.55, -9.42, -3.13], ["W", -10.97, -7.86, -4.7], ["W", -9.43, -6.28, -6.28], ["W", -12.55, -12.56, 0.01], ["W", -10.98, -10.98, -1.56], ["W", -9.4, -9.42, -3.13], ["W", -7.85, -7.83, -4.7], ["W", -6.28, -6.27, -6.27], ["W", -4.7, -4.7, -7.84], ["W", -12.55, -15.69, 3.15], ["W", -10.98, -14.13, 1.57], ["W", -9.42, -12.54, 0.01], ["W", -7.84, -10.98, -1.54], ["W", -6.29, -9.42, -3.14], ["W", -4.71, -7.84, -4.7], ["W", -3.14, -6.27, -6.27], ["W", -9.42, -15.69, 3.16], ["W", -7.85, -14.12, 1.57], ["W", -6.28, -12.54, 0.02], ["W", -4.72, -10.98, -1.58], ["W", -3.13, -9.41, -3.13], ["W", -1.56, -7.83, -4.69], ["W", -6.29, -15.69, 3.15], ["W", -4.71, -14.12, 1.58], ["W", -3.16, -12.54, 0.02], ["W", -1.58, -10.98, -1.56], ["W", 0.0, -9.41, -3.14], ["W", -1.58, -14.11, 1.57], ["W", 0.0, -12.55, 0.0], ["W", 1.57, -14.12, 1.58], ["W", -15.68, -6.27, -3.14], ["W", -14.12, -7.85, -1.56], ["W", -12.55, -6.28, -3.13], ["W", -12.55, -9.41, 0.02], ["W", -10.97, -7.85, -1.57], ["W", -9.42, -6.26, -3.14], ["W", -7.84, -4.7, -4.7], ["W", -12.55, -12.55, 3.14], ["W", -10.98, -10.98, 1.58], ["W", -9.43, -9.41, 0.02], ["W", -7.85, -7.85, -1.55], ["W", -6.28, -6.27, -3.12], ["W", -4.7, -4.7, -4.7], ["W", -10.98, -14.12, 4.72], ["W", -9.42, -12.56, 3.15], ["W", -7.86, -10.98, 1.58], ["W", -6.28, -9.41, 0.02], ["W", -4.72, -7.85, -1.56], ["W", -3.15, -6.28, -3.13], ["W", -1.56, -4.7, -4.7], ["W", -9.42, -15.7, 6.29], ["W", -7.84, -14.12, 4.72], ["W", -6.28, -12.55, 3.13], ["W", -3.15, -9.42, 0.01], ["W", -1.58, -7.84, -1.56], ["W", -4.72, -14.11, 4.69], ["W", -3.15, -12.54, 3.14], ["W", -1.57, -10.97, 1.58], ["W", 0.0, -9.41, 0.0], ["W", -1.59, -14.11, 4.71], ["W", 0.0, -12.55, 3.14], ["W", -12.56, -12.56, 6.29], ["W", -14.11, -4.71, -1.56], ["W", -14.11, -7.84, 1.59], ["W", -12.54, -6.27, 0.01], ["W", -10.97, -4.7, -1.55], ["W", -12.56, -9.44, 3.15], ["W", -10.99, -7.84, 1.59], ["W", -9.42, -6.28, 0.02], ["W", -7.85, -4.7, -1.55], ["W", -6.27, -3.14, -3.13], ["W", -10.98, -10.99, 4.72], ["W", -9.43, -9.4, 3.15], ["W", -7.84, -7.85, 1.58], ["W", -6.29, -6.26, 0.01], ["W", -4.71, -4.7, -1.55], ["W", -3.14, -3.14, -3.13], ["W", -10.98, -14.12, 7.85], ["W", -9.41, -12.56, 6.3], ["W", -7.84, -10.99, 4.72], ["W", -6.28, -9.42, 3.14], ["W", -4.71, -7.83, 1.58], ["W", -3.15, -6.27, 0.01], ["W", -1.59, -4.71, -1.56], ["W", -7.84, -14.14, 7.87], ["W", -6.26, -12.56, 6.29], ["W", -4.71, -10.98, 4.72], ["W", -3.16, -9.42, 3.14], ["W", -1.58, -7.84, 1.57], ["W", 0.0, -6.27, 0.0], ["W", -3.15, -12.55, 6.3], ["W", -1.58, -10.98, 4.71], ["W", 0.0, -9.41, 3.14], ["W", -0.01, -12.55, 6.27], ["W", 1.57, -10.98, 4.71], ["W", -14.11, -4.73, 1.59], ["W", -10.99, -4.72, 1.6], ["W", -9.4, -3.13, 0.01], ["W", -12.56, -9.42, 6.28], ["W", -11.0, -7.84, 4.71], ["W", -9.41, -6.3, 3.15], ["W", -7.88, -4.7, 1.6], ["W", -6.29, -3.12, 0.01], ["W", -10.98, -10.99, 7.86], ["W", -9.42, -9.42, 6.28], ["W", -7.83, -7.86, 4.72], ["W", -6.3, -6.27, 3.14], ["W", -4.72, -4.71, 1.58], ["W", -3.14, -3.14, 0.01], ["W", -1.56, -1.58, -1.57], ["W", -9.4, -12.57, 9.43], ["W", -7.84, -10.99, 7.85], ["W", -6.29, -9.41, 6.29], ["W", -4.72, -7.83, 4.71], ["W", -3.15, -6.27, 3.14], ["W", -1.57, -4.71, 1.57], ["W", 0.0, -3.16, -0.01], ["W", -1.59, -7.84, 4.71], ["W", -0.01, -6.28, 3.15], ["W", -12.56, -3.13, 3.15], ["W", -12.57, -6.29, 6.3], ["W", -11.0, -4.73, 4.7], ["W", -7.86, -4.71, 4.72], ["W", -6.28, -3.12, 3.12], ["W", -4.69, -1.57, 1.57], ["W", -0.01, -18.82, -6.27]]}, "run_times": ["relaxations with the learned potential PET-MAD, and not DFT, 4 runs (200 atoms): 24 to 67 s each on 4 vCPUs (AMD EPYC, Intel Xeon).", "PBEsol relaxation, in VASP, 4 runs (200 atoms): 775 to 3,625 s each on 32 vCPUs (AMD EPYC).", "r²SCAN single point with optical matrix elements, in VASP, 6 runs (200 atoms): 1,854 to 2,554 s each on 32 vCPUs (AMD EPYC, Intel Xeon).", "PBEsol single point with optical matrix elements, in VASP, 6 runs (200 atoms): 1,462 to 2,149 s each on 32 vCPUs (AMD EPYC, Intel Xeon).", "LDA single point with optical matrix elements, in VASP, 6 runs (200 atoms): 1,051 to 4,199 s each on 32 vCPUs (AMD EPYC, Intel Xeon)."]}